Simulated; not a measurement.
{"formula": "Bi2Se3", "space_group": "R-3m", "property": "a dopant's or impurity's charge states, levels and formation energy", "of": {"defect": "interstitial F"}, "series": ["Guests between the atoms in Bi2Se3 (R-3m)", "F between the atoms in different crystals"], "results": {"r²SCAN+rVV10": {"method": {"name": "r²SCAN+rVV10 supercell at one k-point, searched from several starting structures in PBEsol, corrected for its size, and set against HSE06's band edges, with the energies of the states that are stable or nearly so from a larger supercell of 95 atoms at four k-points", "program": "VASP 6.6.1 for the supercells and the alignment of the band edges, and our DFT code for the host's permittivities, gap in HSE06 and competing phases, with our own scripts for the search, the relaxations and the size correction", "known_error": "As it's run here, against 10 measured levels of interstitials (all in Si or Ge), this method was 0.08 eV off on average, or 7% of the gap (18% at worst), where guessing mid-gap is 27% off. Any that it didn't find in the gap (2) count as at its edge. That passed our mark. For impurities of all sorts it missed our pass mark in Ge, since it lacked over a fifth of the levels and it often mistook the change from one guest to another: 29 levels were 24% of the gap off on average, and mostly too high. The tests of the method as it's run here weren't blind: the calculation, and our rules for which values count, were refined after results on those cases had been seen, though nothing was fitted to them. Formation energies were checked only for 8 interstitial 3d metals in Si, and were 0.43 eV (16%) from measured ones on average, and mostly too low.", "formation_energies": "They are VASP's, all raised by 0.05 eV, which is our DFT code's difference from it on single points at a charge of −1, each with its own elements. That is because VASP's PAW files here are lighter."}, "values": {"host_band_gap_in_HSE06_eV": 0.81, "stable_charges": [1, -1], "transition_levels": [{"charges": "+1/-1", "above_valence_band_eV": 0.24, "below_conduction_band_eV": 0.57}], "formation_energy_with_fermi_level_at_valence_band_top_eV": {"+1": 1.07, "-1": 1.55}, "formation_energy_with_fermi_level_in_mid_gap_eV": 1.15, "growth_for_these_energies": {"favours_the_defect": "most", "chemical_potentials_from_elements_at_0_K_eV": {"F": -3.2}, "in_equilibrium_with": ["elemental Se", "solid BiF₃ from the Materials Project"]}}, "bader_charges": {"method": "Bader's partition of r²SCAN+rVV10's density in our DFT code, on VASP's structures and spins, in units of e. They are usually much smaller than formal charges.", "by_the_cell's_charge": {"+1": {"guest": -0.78, "nearest_neighbours": [{"element": "Bi", "count": 2, "mean_charge": 1.27, "in_the_perfect_crystal": 1.11}, {"element": "Se", "count": 1, "mean_charge": -0.17, "in_the_perfect_crystal": -0.66}]}, "−1": {"guest": -0.79, "nearest_neighbours": [{"element": "Bi", "count": 2, "mean_charge": 1.27, "in_the_perfect_crystal": 1.11}]}}}, "second_code": {"method": "Our DFT code repeated the stable states in r²SCAN+rVV10 as single points on VASP's structures and spins, with its own PAW files and its own energies of the elements. It then searched each for a lower electronic state, with the spin free and the atoms held. The structures, the band edges, any change in a larger supercell and any hydrogen-like estimate are taken from the first calculation, so those aren't checked.", "levels_above_valence_band": {"(+1/−1)": {"VASP_eV": 0.24, "dft_eV": 0.24, "difference_as_percent_of_the_gap": 0.7}}, "formation_energy_from_the_elements_in_mid_gap": {"VASP_eV": -2.1, "dft_eV": -2.05, "difference_as_percent": 2.2}, "search_by_charge": {"+1": "It found no state more than 0.05 eV lower.", "−1": "It found no state more than 0.05 eV lower."}}}, "HSE06": {"method": {"name": "HSE06 supercell at one k-point, with the atoms relaxed from where r²SCAN+rVV10 left them after a search in PBEsol, and corrected for its size, with r²SCAN+rVV10's changes of energy in a larger supercell of 95 atoms at four k-points", "program": "Our DFT code, after the semilocal runs in VASP 6.6.1, with our own scripts for the search, the relaxations and the size correction", "known_error": "As it's run here, against 9 measured levels of interstitials (all in Si or Ge), this method was 0.13 eV off on average, or 12% of the gap (28% at worst), where guessing mid-gap is 26% off. Any that it didn't find in the gap (2) count as at its edge. That missed our pass mark, since it lacked over a fifth of the levels. It gave no value for 1 more. For impurities of all sorts it missed our pass mark in Ge, since it lacked over a fifth of the levels and it often mistook the change from one guest to another: 30 levels were 24% of the gap off on average, and mostly too high. The tests of the method as it's run here weren't blind: the calculation, and our rules for which values count, were refined after results on those cases had been seen, though nothing was fitted to them."}, "values": {"host_band_gap_eV": 0.84, "stable_charges": [1, -1], "transition_levels": [{"charges": "+1/-1", "above_valence_band_eV": 0.38, "below_conduction_band_eV": 0.46}]}}, "DD-RSH-CAM": {"method": {"name": "DD-RSH-CAM supercell at one k-point, with the atoms relaxed from where r²SCAN+rVV10 left them after a search in PBEsol, and corrected for its size, with r²SCAN+rVV10's changes of energy in a larger supercell of 95 atoms at four k-points", "program": "Our DFT code, after the semilocal runs in VASP 6.6.1, with our own scripts for the search, the relaxations and the size correction", "known_error": "As it's run here, against 9 measured levels of interstitials (all in Si or Ge), this method was 0.23 eV off on average, or 20% of the gap (54% at worst), and mostly too high, where guessing mid-gap is 26% off. Any that it didn't find in the gap (2) count as at its edge. That missed our pass mark, since it lacked over a fifth of the levels. It gave no value for 1 more. For impurities of all sorts it missed our pass mark in Ge, since it lacked over a fifth of the levels and it often mistook the change from one guest to another: 30 levels were 23% of the gap off on average, and mostly too high. The tests of the method as it's run here weren't blind: the calculation, and our rules for which values count, were refined after results on those cases had been seen, though nothing was fitted to them."}, "values": {"host_band_gap_eV": 0.75, "stable_charges": [1, -1], "transition_levels": [{"charges": "+1/-1", "above_valence_band_eV": 0.28, "below_conduction_band_eV": 0.47}]}}}, "agreement": "The functionals r²SCAN+rVV10, HSE06 and DD-RSH-CAM agree that this defect can turn positive (a donor level) or negative (an acceptor level), and that it is stable at a charge of +1 and −1. A level counts here however deep it is, and needn't dope the crystal. The one level that can be compared is (+1/−1): r²SCAN+rVV10, HSE06 and DD-RSH-CAM put it 30%, 45% and 37% of the way up their gaps, and differ by 15% of the gap. These results aren't independent: the hybrids start from r²SCAN+rVV10's structures and spins, or from each other's, and try no other charge, and r²SCAN+rVV10 takes HSE06's band edges.", "formation_energy_from_the_elements_in_mid_gap": {"about": "The guest comes from its element at 0 K, and any atom that it replaces returns to its own, so no compound limits their chemical potentials. The Fermi level is in the middle of HSE06's gap, and each method has its own lowest charge there. The elements have r²SCAN's structures and magnetic orders in each method, but for weak moments and moves worth under 0.05 eV, and any change that r²SCAN found in a larger supercell is added in each. Unless it's noted otherwise, the r²SCAN and rev-vdW-DF2 values are VASP's, shifted by our DFT code's difference from it on single points in r²SCAN. The HSE06 value comes from the same code and supercells as its levels, with no dispersion forces. The rev-vdW-DF2 value comes from single points in VASP on r²SCAN's structures and spins, at each charge within 0.5 eV of the lowest in r²SCAN. HSE06's and rev-vdW-DF2's formation energies haven't been checked against measurements.", "r²SCAN+rVV10": {"program": "VASP, shifted towards our DFT code", "charge": -1, "energy_eV": -2.05}, "HSE06": {"program": "our DFT code", "charge": -1, "energy_eV": -1.65, "by_charge_with_fermi_level_at_valence_band_top_eV": {"+1": -1.99, "−1": -1.23}}, "rev-vdW-DF2": {"program": "VASP, shifted towards our DFT code", "charge": -1, "energy_eV": -1.83}, "agreement": {"on_the_sign": "they agree", "spread_eV": 0.4, "spread_as_percent_of_the_mean_size": 22}}, "explaining_quantities": {"about": "These are for the first supercell, and the charges that came out stable, except those whose energy is only an estimate. Each functional relaxes from the last one's structure, and stops once it's predicted to gain under 8 meV more (16 in r²SCAN, after its first step), so distances may be a few hundredths of an Å off its own minimum, or still the last one's. One k-point can split bonds that should be equal, by as much as 6% for a soft centre in a narrow gap, and so a splitting of that size doesn't show a real distortion. A guest's move off its site may be false too. Orbitals are Kohn–Sham ones at the supercell's one k-point, which misses the band edges, and count from that functional's own valence-band top with no correction for the cell's charge, so they aren't transition levels. The nearest atoms needn't all be bonded.", "host_band_edges_on_r²SCAN+rVV10's_structure_with_the_mean_potentials_aligned": {"r²SCAN+rVV10": {"valence_band_top_eV": 0.0, "conduction_band_bottom_eV": 0.59}, "HSE06": {"valence_band_top_eV": -0.17, "conduction_band_bottom_eV": 0.64}}, "host_static_permittivity_in_r²SCAN_principal_values": [14.5, 81.7, 81.7], "r²SCAN+rVV10": {"moments_and_shares": "within VASP's atomic spheres", "by_charge": {"+1": {"nearest_atoms_Å": {"Bi": [2.26, 2.51, 2.98], "Se": [2.39]}, "largest_move_of_a_host_atom_Å": 1.14, "the_cell's_moment_μB": 0, "highest_filled_orbital": {"eV": -0.34, "percent_on_the_guest": 0}, "lowest_empty_orbital": {"eV": 1.02, "percent_on_the_guest": 2}}, "-1": {"no_atom_moved_in_this_functional": true, "nearest_atoms_Å": {"Bi": [2.33, 2.36], "Se": [2.97, 2.98]}, "largest_move_of_a_host_atom_Å": 0.63, "the_cell's_moment_μB": 0, "highest_filled_orbital": {"eV": -0.29, "percent_on_the_guest": 0}, "lowest_empty_orbital": {"eV": 1.17, "percent_on_the_guest": 1}}}}, "HSE06": {"moments_and_shares": "Hirshfeld's and Voronoi's, in our DFT code", "by_charge": {"+1": {"nearest_atoms_Å": {"Bi": [2.25, 2.55, 2.99], "Se": [2.4]}, "largest_move_of_a_host_atom_Å": 1.16, "the_cell's_moment_μB": 0, "highest_filled_orbital": {"eV": -0.33, "percent_on_the_guest": 0}, "lowest_empty_orbital": {"eV": 1.38, "percent_on_the_guest": 1}}, "-1": {"nearest_atoms_Å": {"Bi": [2.33, 2.36], "Se": [2.98, 2.99]}, "largest_move_of_a_host_atom_Å": 0.64, "the_cell's_moment_μB": 0, "highest_filled_orbital": {"eV": -0.29, "percent_on_the_guest": 0}, "lowest_empty_orbital": {"eV": 1.46, "percent_on_the_guest": 1}}}}, "DD-RSH-CAM": {"moments_and_shares": "Hirshfeld's and Voronoi's, in our DFT code", "by_charge": {"+1": {"nearest_atoms_Å": {"Bi": [2.22, 2.53, 2.99], "Se": [2.4]}, "largest_move_of_a_host_atom_Å": 1.14, "the_cell's_moment_μB": 0, "highest_filled_orbital": {"eV": -0.36, "percent_on_the_guest": 0}, "lowest_empty_orbital": {"eV": 1.26, "percent_on_the_guest": 2}}, "-1": {"nearest_atoms_Å": {"Bi": [2.27, 2.31], "Se": [2.98, 2.99]}, "largest_move_of_a_host_atom_Å": 0.69, "the_cell's_moment_μB": 0, "highest_filled_orbital": {"eV": -0.32, "percent_on_the_guest": 0}, "lowest_empty_orbital": {"eV": 1.37, "percent_on_the_guest": 1}}}}}, "structure": {"host": {"relaxed_in": "r²SCAN+rVV10", "relaxed_by": "our DFT code", "cell": {"a": 4.145, "c": 29.28}, "sites": [["Bi", "6c", 0, 0, 0.3994], ["Se", "3a", 0, 0, 0], ["Se", "6c", 0, 0, 0.2143]], "starting_structure": "a measured one from the Crystallography Open Database"}, "defect_in_r²SCAN+rVV10": {"supercell_vectors_Å": [[-10.362, 3.589, 0.0], [-4.145, -4.786, -9.76], [-6.217, -5.982, 9.76]], "the_16_nearest_atoms_from_the_guest_by_charge_Å": {"+1": [["Bi", 2.01, 0.81, -0.66], ["Se", -0.98, -0.89, 1.99], ["Bi", -2.46, 0.51, -0.05], ["Bi", -0.42, -2.94, -0.15], ["Se", -0.2, 1.96, -2.46], ["Se", 1.76, -1.71, -2.34], ["Se", -2.38, -1.71, -2.24], ["Se", 1.8, 3.05, 1.12], ["Se", 3.81, -0.49, 1.12], ["Se", -2.35, 3.07, 1.21], ["Bi", -0.26, 4.25, -0.38], ["Bi", -0.34, -0.56, -4.22], ["Se", -0.27, 1.91, 3.99], ["Se", 1.75, -4.12, 1.21], ["Se", 1.87, -1.69, 3.96], ["Bi", 3.76, -2.89, -0.4]], "-1": [["Bi", 0.04, 0.01, -2.33], ["Bi", -0.03, -0.01, 2.36], ["Se", -2.32, 1.3, 1.32], ["Se", 2.34, -1.31, -1.3], ["Se", -2.29, -1.32, -1.37], ["Se", 2.29, 1.32, 1.38], ["Se", -0.07, -2.66, 1.37], ["Se", 0.09, 2.67, -1.36], ["Se", -4.11, 2.37, -1.45], ["Se", 4.12, -2.37, 1.45], ["Se", -0.02, -4.77, -1.44], ["Se", 0.03, 4.77, 1.45], ["Se", -4.15, -2.43, 1.46], ["Se", 4.15, 2.43, -1.45], ["Bi", -2.06, 3.6, -2.96], ["Bi", 2.06, -3.6, 2.97]]}}}, "notes": {"on all the methods": ["Charges from +1 to −1 were calculated, in a supercell of 50 atoms whose images lie 11.0 Å apart. There, at one mean-value k-point, away from Γ, VASP relaxed 92 defect structures with PBEsol, and then, with r²SCAN+rVV10, the best at each charge that the defect held. A relaxation stops, often at its first step in the second functional, once it is predicted to gain under 4 meV more in the first or 8 meV in the second (16 after its first step), and that gain is counted. One that runs out of steps may have up to 50 meV left. The size correction (after Kumagai and Oba) uses a static permittivity of 15 to 82 by axis. Of the structures in PBEsol, 72 began from random places, at charges of +1, 0 and −1, and nine of these came to no usable end. An earlier best structure at each such charge was also relaxed further in PBEsol, towards a tolerance of 0.2 meV. Where PBEsol left other forms near the best there, the lowest few were relaxed in r²SCAN+rVV10 too. Last, two in PBEsol began from the best structure of a nearby charge. That stage, with its finds carried to nearby charges, lowered the first supercell's own state by 0.79 eV at +1. Since the first supercell's size can decide between close structures, five more of them, at charges of +1 and −1, were relaxed in r²SCAN+rVV10 in a larger one too. No clearly lower state came of that.", "Only its likeliest places and some random ones were calculated, so a lower one may have been missed.", "A guest that takes a host atom's site, and leaves that atom between the others, can count as this defect too, but the search often misses such forms. The values aren't compared with those of the two as separate defects, which may cost less.", "Only the nearest neighbours are listed, so longer bonds may be left out.", "Every value leaves out spin–orbit coupling, which in r²SCAN+rVV10 narrows the host's gap by 0.55 eV (91%).", "The host was relaxed with its symmetry kept. On a coarser k-mesh that both codes took, VASP's gap with the supercell's PAW files differs from our DFT code's in HSE06 by +0.001 eV (+0.1%), and in DD-RSH-CAM by +0.022 eV (+3.0%).", "DD-RSH-CAM's share of exact exchange comes from the electronic permittivity in r²SCAN, and wasn't made self-consistent. Fitted to the screening in the random-phase approximation on r²SCAN's bands, its inverse range is 1.19 Å⁻¹.", "Spin–orbit coupling closes the host's gap in r²SCAN, or nearly does, and may invert its bands, so that gap's change may understate how far the edges move.", "The search can still miss a lower structure. In 91 settled defects of a random sample, twelve further random starting structures at each charge that they held lowered the least energy at some Fermi level by over 0.1 eV in 11, in r²SCAN's first supercell. The median of those falls was 0.4 eV (17% of the gap), and the largest 1.9 eV. Counting unstable charges too, 27 of 424 states fell by over 0.1 eV. This record's search had one more round than was tested there, and how often that still misses a structure wasn't measured.", "To scale any error here, 0.1 eV is 12% of this crystal's gap in HSE06. The tests and other runs of ours that the methods' notes cite mostly used earlier builds of the programs."], "on r²SCAN+rVV10": ["Aligned by the mean electrostatic potential, HSE06's valence-band top lies 0.17 eV below r²SCAN+rVV10's, and its conduction-band bottom 0.05 eV above r²SCAN+rVV10's, whose gap is 0.59 eV with the supercell's settings. Unless it is said below, a deep level stays put while those edges move, so its depth changes by that edge's shift.", "With r²SCAN+rVV10, VASP also relaxed the states that are stable or nearly so in a larger supercell, of 95 atoms whose images lie 14.3 Å apart, and corrected them likewise. That changed their energies by +0.22 eV at +1, +0.22 eV at 0 and +0.12 eV at −1. In that cell they and the perfect crystal were last relaxed with four k-points in place of one, which by itself changed their energies by up to 0.16 eV, except that a state with a trapped or a widely spread carrier kept one, and takes that change from a state without it. The results include those changes, while the structures are the first cell's. Any other charge takes the change of the nearest one that was repeated. Counting from the valence-band top, the first cell alone gave (+1/−1) at 0.29 eV. A still larger cell might move the formation energy by up to as much again, either way.", "The level (+1/−1) takes more than one electron at once (negative U), and there the charge 0 lies 0.24 eV higher by a hydrogen-like estimate.", "At a charge of −1, it has 2 Bi at 2.33 to 2.36 Å. At a charge of +1, it has 2 Bi at 2.26 to 2.51 Å and 1 Se at 2.39 Å, and one Se atom has moved 1.1 Å away from it, and two Se have formed a bond of 2.38 Å.", "From its element at 0 K, whatever else that would form, it costs 3.20 eV less.", "F₂ is taken as no richer than at 1000 K and 1 bar, and all else is at 0 K.", "The chemical potentials rest on energies at 0 K in r²SCAN+rVV10, by our DFT code, of the elements, the host and any competing phases, each relaxed within its symmetry and searched for lower magnetic states in small cells. Those phases were picked from lists of known and predicted crystals by earlier calculations and learned potentials' estimates, so one may have been missed. Unmeasured cells that seem to be only the host with a little of the guest weren't counted."], "on HSE06": ["Our DFT code then relaxed the perfect cell and three of the defect's structures in HSE06, on the same lattice but without dispersion forces. The perfect cell's atoms moved by up to 0.03 Å, which gained 0.04 eV, and the defect's structures were given the same moves beforehand. The valence-band top and the gap of 0.84 eV are HSE06's by our DFT code for the crystal's own cell, whose atoms were relaxed likewise, but on a k-mesh and with its symmetry kept. That widened the gap by 0.03 eV.", "At each structure's end our DFT code searched for a lower electronic state, with the net spin free. The atoms were held in that search, so it can miss a state that is lower only once they have moved. For the states that count it found none more than 0.03 eV lower.", "With r²SCAN+rVV10, VASP also relaxed the states that are stable or nearly so in a larger supercell, of 95 atoms whose images lie 14.3 Å apart, and corrected them likewise. That changed their energies by +0.22 eV at +1, +0.22 eV at 0 and +0.12 eV at −1. In that cell they and the perfect crystal were last relaxed with four k-points in place of one, which by itself changed their energies by up to 0.16 eV, except that a state with a trapped or a widely spread carrier kept one, and takes that change from a state without it. HSE06 wasn't run in that cell, and its energies at those charges are given the same changes. Any other charge takes the change of the nearest one that was repeated.", "As the Fermi level rises through the gap, the defect's charge goes from +1 to −1. (+1/−1) lies 0.38 eV above the valence-band top and 0.46 eV below the conduction-band bottom. It takes more than one electron at once (negative U), and there the charge 0 lies 0.38 eV higher by a hydrogen-like estimate.", "Counting from the valence-band top, the study from r²SCAN+rVV10's energies, in HSE06's gap of 0.81 eV on r²SCAN's structure, has (+1/−1) at 0.24 eV.", "At a charge of −1, it has 2 Bi at 2.33 to 2.36 Å. At a charge of +1, it has 2 Bi at 2.25 to 2.55 Å and 1 Se at 2.40 Å, and one Se atom has moved 1.2 Å away from it, and two Se have formed a bond of 2.35 Å.", "The defect's own relaxation in HSE06 gained 0.04 eV at +1, 0.01 eV at 0 and 0.01 eV at −1."], "on DD-RSH-CAM": ["Our DFT code then relaxed the perfect cell and three of the defect's structures in DD-RSH-CAM, on the same lattice but without dispersion forces. The perfect cell's atoms moved by up to 0.02 Å, which gained 0.01 eV, and the defect's structures were given the same moves beforehand. The valence-band top and the gap of 0.75 eV are DD-RSH-CAM's by our DFT code for the crystal's own cell, whose atoms were relaxed likewise, but on a k-mesh and with its symmetry kept. That widened the gap by 0.02 eV. DD-RSH-CAM's share of exact exchange falls from 100% at short range to 6% at long range, which is the inverse of the crystal's electronic permittivity, and is half way between at 0.4 Å.", "At each structure's end our DFT code searched for a lower electronic state, with the net spin free. The atoms were held in that search, so it can miss a state that is lower only once they have moved. For the states that count it found none more than 0.03 eV lower.", "With r²SCAN+rVV10, VASP also relaxed the states that are stable or nearly so in a larger supercell, of 95 atoms whose images lie 14.3 Å apart, and corrected them likewise. That changed their energies by +0.22 eV at +1, +0.22 eV at 0 and +0.12 eV at −1. In that cell they and the perfect crystal were last relaxed with four k-points in place of one, which by itself changed their energies by up to 0.16 eV, except that a state with a trapped or a widely spread carrier kept one, and takes that change from a state without it. DD-RSH-CAM wasn't run in that cell, and its energies at those charges are given the same changes. Any other charge takes the change of the nearest one that was repeated.", "As the Fermi level rises through the gap, the defect's charge goes from +1 to −1. (+1/−1) lies 0.28 eV above the valence-band top and 0.47 eV below the conduction-band bottom. It takes more than one electron at once (negative U), and there the charge 0 lies 0.28 eV higher by a hydrogen-like estimate.", "Counting from the valence-band top, the study from r²SCAN+rVV10's energies, in HSE06's gap of 0.8 eV, has (+1/−1) at 0.24 eV. That puts (+1/−1) 0.57 eV below HSE06's conduction-band bottom.", "At a charge of −1, it has 2 Bi at 2.27 to 2.31 Å. At a charge of +1, it has 2 Bi at 2.22 to 2.53 Å and 1 Se at 2.40 Å, and one Se atom has moved 1.1 Å away from it, and two Se have formed a bond of 2.34 Å.", "The defect's own relaxation in DD-RSH-CAM gained 0.03 eV at +1, 0.02 eV at 0 and 0.02 eV at −1."]}, "run_times": ["HSE06 single point, with a search for lower states, in our DFT code (50 atoms): 584 s on 8 vCPUs (AMD EPYC).", "HSE06 relaxation, with a search for lower states, in our DFT code, 4 runs (50 to 51 atoms): 490 to 4,307 s each on 8 vCPUs (AMD EPYC, Intel Xeon).", "HSE06 band edges of the host in our DFT code, 2 runs (5 atoms): 24 s each on 16 vCPUs (AMD EPYC).", "HSE06 relaxation of the host's own cell in our DFT code (5 atoms): 45 s on 8 vCPUs (Intel Xeon).", "DD-RSH-CAM single point, with a search for lower states, in our DFT code (50 atoms): 784 s on 8 vCPUs (AMD EPYC).", "DD-RSH-CAM relaxation, with a search for lower states, in our DFT code, 4 runs (50 to 51 atoms): 674 to 3,029 s each on 8 vCPUs (AMD EPYC, Intel Xeon).", "DD-RSH-CAM band edges of the host in our DFT code, 2 runs (5 atoms): 38 to 48 s each on 16 vCPUs (AMD EPYC, Intel Xeon).", "DD-RSH-CAM relaxation of the host's own cell in our DFT code (5 atoms): 32 s on 8 vCPUs (AMD EPYC).", "HSE06 single point of a reference in our DFT code (2 atoms): 5 s on 8 vCPUs (AMD EPYC).", "r²SCAN+rVV10 single point, with a search for lower states, in our DFT code, 3 runs (50 to 51 atoms): 120 to 241 s each on 8 vCPUs (Intel Xeon).", "r²SCAN+rVV10 single point of a reference in our DFT code (2 atoms): 4 s on 8 vCPUs (AMD EPYC)."]}